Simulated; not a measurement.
{"formula": "Na2Ti3Cl8", "space_group": "C2/m", "property": "orbital make-up of the electronic states", "method": {"name": "r²SCAN+U (U = 1.4 eV on Ti), with Löwdin's projections of the states", "program": "our DFT code", "known_error": "In our tests on eleven compounds of Cr to Ni, VASP's U, which acts on other orbitals than our DFT code's, gave the d states 1 to 9 points more of the valence edge, in one made the lowest empty state another band's, and moved the d states' centre up by up to 0.4 eV and the anion's p down by up to 0.6 in the five where those were compared, while another choice of orbitals often changes a share by 10 to 60% of itself."}, "notes": ["Our DFT code projects the states on free atoms' orbitals, made orthogonal by Löwdin's method, and our own script averages over energy, so counts and shares are approximate.", "A shell's centre is the mean energy of the middle 80% of its filled states, over all its element's atoms, and its marks are the means around their 10% and 90% points. Its count includes its share of the bonds, so a formally empty shell has one too.", "Energies are from the valence-band top, and states are counted down to −17 eV. A shell may have gaps between its marks, so its centre is a mean and needn't be a level. Weight in a distant band can pull a mark far out, and the centre too.", "The U lowers the filled states of the shell that it acts on and raises the empty ones, so these figures depend on its size.", "The shares of the highest filled and the lowest empty state are means over any states that are degenerate with them. Those within 0.3 eV can differ, since a flatter band nearby can outweigh that state.", "The rest of the states lies in shells that aren't named, such as most elements' outer s, or in no orbital, as between the atoms. Most metals' empty p shells aren't projected on, so their neighbours' counts and shares take in part of that weight.", "The remaining notes are on the crystal's structure and ground state.", "In our tests on five chlorides and bromides, the gap in r²SCAN with a U was up to 1.5 eV too narrow.", "r²SCAN+U can choose the wrong magnetic order, or give one to a crystal that really has none.", "With a U, an order of the d orbitals can distort a crystal far more than it really does."], "caution": "The crystal's structure or ground state is in some doubt; see the notes after the results.", "structure": {"cell": {"a": 12.961, "b": 7.519, "c": 7.844, "beta": 123.49}, "sites": [["Na", "4i", 0.3412, 0, 0.5262], ["Ti", "2a", 0, 0, 0], ["Ti", "4e", 0.25, 0.25, 0], ["Cl", "4i", 0.0959, 0, 0.7859], ["Cl", "4i", 0.3994, 0, 0.2211], ["Cl", "8j", 0.1605, 0.2384, 0.2216]], "relaxed_in": "r²SCAN+U (U = 1.4 eV on Ti)", "starting_structure": "a measured one from the Crystallography Open Database"}, "values": {"filled_shells": {"Ti 3d": {"electrons_per_atom": 2.6, "centre_eV": -1.37, "lower_mark_eV": -6.0, "upper_mark_eV": -0.1}, "Cl 3p": {"electrons_per_atom": 5.6, "centre_eV": -4.43, "lower_mark_eV": -5.5, "upper_mark_eV": -3.5}}, "shares_within_0.3_eV_of_the_valence_band_top_percent": {"Ti 3d": 89, "Cl 3p": 9, "the rest": 2}, "shares_within_0.3_eV_of_the_conduction_band_bottom_percent": {"Ti 3d": 93, "Cl 3p": 4, "the rest": 3}, "shares_of_the_highest_filled_state_percent": {"Ti 3d": 93, "Cl 3p": 7, "the rest": 1}, "shares_of_the_lowest_empty_state_percent": {"Ti 3d": 92, "Cl 3p": 3, "the rest": 5}, "other_spins_edge_below_the_valence_band_top_eV": 0.1, "other_spins_edge_above_the_conduction_band_bottom_eV": 0.07, "top_and_bottom_have_opposite_spins": true}, "ground_state": {"method": "r²SCAN+U", "program": "our DFT code", "energy_above_hull_meV_per_atom": 3, "magnetic_order": "ferrimagnetic", "kind_of_order_is_decided_in_this_method": false}, "notes_on_the_results": {"notes": ["The remaining notes are on the crystal's structure and ground state.", "Its volume ends 11% larger than in the measured structure from which it began, which is beyond the usual error.", "The crystal's structure is within 0.1 Å of space group R-3m.", "The crystal's relaxation began in space group R3m with 13 atoms in the primitive cell, and didn't keep that symmetry.", "The magnetic order is undecided, since the lowest states are too close to rank with confidence.", "The electrons with a U may settle in several states, and this is the lowest that a search found in this cell."]}, "run_times": {"this_property": ["Our DFT code, r²SCAN+U single point with density of states (13 atoms, 4×4×4 k-mesh, 9×9×9 k-mesh for the density of states, spin-polarised): 65 s on 16 vCPUs (AMD EPYC)."]}}